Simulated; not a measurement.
{"formula": "C16H13BrOS", "space_group": "Cc", "property": "Bader charges", "method": {"name": "r²SCAN+rVV10, with Bader's analysis of the density", "program": "our DFT code", "known_error": "In our tests on over 100 crystals, our DFT code's and VASP's mean charges of an element differed by 0.01 e in the median, and by about 0.3 e at most, in perchlorates, where our DFT code's match a calculation with all the electrons."}, "notes": ["Sites are numbered by element in the order of the structure's list, and are given only where an element's atoms differ by 0.05 e or more.", "A Bader charge is not an oxidation state: in a salt it's usually smaller, and in an alloy it also counts how the atoms share the space.", "Our own script averages the atoms' charges, and gives any maximum of the density on a bond between two like atoms of a non-metal or metalloid to those atoms."], "caution": "The crystal's structure or ground state is in some doubt; see the notes after the results.", "structure": {"cell": {"a": 33.617, "b": 6.817, "c": 5.784, "beta": 90.05}, "sites": [["C", "4a", 0, 0.17, 0], ["C", "4a", 0.006, 0.3305, 0.4377], ["C", "4a", 0.0369, 0.1906, 0.1013], ["C", "4a", 0.0407, 0.2695, 0.325], ["C", "4a", 0.0779, 0.2782, 0.45], ["C", "4a", 0.1145, 0.2325, 0.3707], ["C", "4a", 0.1484, 0.2314, 0.5297], ["C", "4a", 0.1891, 0.2364, 0.4283], ["C", "4a", 0.1962, 0.311, 0.2074], ["C", "4a", 0.2213, 0.1753, 0.5635], ["C", "4a", 0.2348, 0.328, 0.1243], ["C", "4a", 0.26, 0.1876, 0.4814], ["C", "4a", 0.266, 0.2653, 0.2621], ["C", "4a", 0.3846, 0.221, 0.6835], ["C", "4a", 0.4654, 0.2704, 0.6166], ["C", "4a", 0.4688, 0.1885, 0.8372], ["H", "4a", 0.0083, 0.3932, 0.6093], ["H", "4a", 0.0631, 0.1406, 0.0084], ["H", "4a", 0.0758, 0.3228, 0.6304], ["H", "4a", 0.1196, 0.1942, 0.1911], ["H", "4a", 0.1718, 0.3574, 0.0975], ["H", "4a", 0.2154, 0.117, 0.7343], ["H", "4a", 0.2403, 0.3888, 0.9546], ["H", "4a", 0.2848, 0.1383, 0.5859], ["H", "4a", 0.3554, 0.2477, 0.6078], ["H", "4a", 0.3881, 0.0648, 0.7197], ["H", "4a", 0.3877, 0.3072, 0.8415], ["H", "4a", 0.4429, 0.14, 0.9324], ["H", "4a", 0.4975, 0.3953, 0.3298], ["O", "4a", 0.1443, 0.2276, 0.7414], ["S", "4a", 0.4201, 0.3046, 0.473], ["Br", "4a", 0.3185, 0.2847, 0.1416]], "relaxed_in": "r²SCAN+rVV10", "starting_structure": "a measured one from the Crystallography Open Database"}, "values": {"mean_charges_e": {"C": 0.01, "H": 0.08, "O": -1.19, "S": 0.1, "Br": -0.11}, "charges_of_unlike_sites_e": {"C1": -0.02, "C2": -0.04, "C3": -0.04, "C4": 0.0, "C5": -0.05, "C6": -0.05, "C7": 1.0, "C8": -0.03, "C9": -0.03, "C10": -0.03, "C11": 0.01, "C12": 0.0, "C13": -0.14, "C14": -0.15, "C15": -0.2, "C16": -0.01, "H1": 0.07, "H2": 0.07, "H3": 0.08, "H4": 0.08, "H5": 0.11, "H6": 0.1, "H7": 0.09, "H8": 0.07, "H9": 0.07, "H10": 0.06, "H11": 0.06, "H12": 0.06, "H13": 0.07}, "mean_basin_volumes_Å3": {"C": 10.5, "H": 6.1, "O": 19.2, "S": 26.8, "Br": 37.9}}, "ground_state": {"method": "r²SCAN+rVV10", "program": "our DFT code", "energy_above_hull_meV_per_atom": 190, "magnetic_order": "none"}, "notes_on_the_results": {"notes": ["The remaining notes are on the crystal's structure and ground state.", "In our tests on crystals of molecules, so narrow a gap in r²SCAN+rVV10 was typically 25 to 40% narrower than HSE06's, which may itself be too narrow."]}, "run_times": {"this_property": ["Our DFT code, r²SCAN+rVV10 single point with Bader charges (64 atoms, 72 k-points): 47 s on 16 vCPUs (AMD EPYC)."]}}